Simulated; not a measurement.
{"formula": "NiP4O11", "space_group": "P-1", "property": "orbital make-up of the electronic states", "method": {"name": "r²SCAN+U (U = 2.4 eV on Ni), with Löwdin's projections of the states", "program": "our DFT code", "known_error": "In our tests on eleven compounds of Cr to Ni, VASP's U, which acts on other orbitals than our DFT code's, gave the d states 1 to 9 points more of the valence edge, in one made the lowest empty state another band's, and moved the d states' centre up by up to 0.4 eV and the anion's p down by up to 0.6 in the five where those were compared, while another choice of orbitals often changes a share by 10 to 60% of itself."}, "notes": ["Our DFT code projects the states on free atoms' orbitals, made orthogonal by Löwdin's method, and our own script averages over energy, so counts and shares are approximate.", "A shell's centre is the mean energy of the middle 80% of its filled states, over all its element's atoms, and its marks are the means around their 10% and 90% points. Its count includes its share of the bonds, so a formally empty shell has one too.", "Energies are from the valence-band top, and states are counted down to −12 eV. A shell may have gaps between its marks, so its centre is a mean and needn't be a level. Weight in a distant band can pull a mark far out, and the centre too.", "The U lowers the filled states of the shell that it acts on and raises the empty ones, so these figures depend on its size.", "The shares of the highest filled and the lowest empty state are means over any states that are degenerate with them. Those within 0.3 eV can differ, since a flatter band nearby can outweigh that state.", "The rest of the states lies in shells that aren't named, such as most elements' outer s, or in no orbital, as between the atoms. Most metals' empty p shells aren't projected on, so their neighbours' counts and shares take in part of that weight.", "The remaining notes are on the crystal's structure and ground state.", "A real form can lie above another if it is made at high pressure or temperature. DFT can also misrank two forms, as r²SCAN puts rutile above anatase, and hcp Co above bcc.", "In our tests on oxides of divalent Mn or Ni, the gap in r²SCAN with a U was mostly too narrow, by up to 1.8 eV.", "r²SCAN+U can choose the wrong magnetic order, or give one to a crystal that really has none."], "caution": "Some of these results are doubtful; see the notes after them.", "structure": {"cell": {"a": 9.082, "b": 9.118, "c": 10.604, "alpha": 108.9, "beta": 108.04, "gamma": 91.09}, "sites": [["Ni", "2i", 0.2296, 0.2716, 0.0037], ["Ni", "2i", 0.256, 0.7823, 0.5182], ["P", "2i", 0.0902, 0.9011, 0.257], ["P", "2i", 0.0919, 0.2272, 0.4136], ["P", "2i", 0.0915, 0.4502, 0.2548], ["P", "2i", 0.2399, 0.5725, 0.8892], ["P", "2i", 0.2618, 0.917, 0.0553], ["P", "2i", 0.4139, 0.1088, 0.786], ["P", "2i", 0.435, 0.2498, 0.573], ["P", "2i", 0.442, 0.5915, 0.7268], ["O", "2i", 0.031, 0.7597, 0.5238], ["O", "2i", 0.0607, 0.2008, 0.8103], ["O", "2i", 0.0685, 0.0839, 0.2754], ["O", "2i", 0.0817, 0.3352, 0.1159], ["O", "2i", 0.0878, 0.5203, 0.7557], ["O", "2i", 0.1316, 0.3692, 0.3745], ["O", "2i", 0.1779, 0.8617, 0.1416], ["O", "2i", 0.1953, 0.6, 0.3236], ["O", "2i", 0.1955, 0.0353, 0.9974], ["O", "2i", 0.2023, 0.9099, 0.3945], ["O", "2i", 0.2451, 0.5102, 0.0012], ["O", "2i", 0.2509, 0.2237, 0.5286], ["O", "2i", 0.2617, 0.7584, 0.9354], ["O", "2i", 0.2898, 0.9808, 0.6873], ["O", "2i", 0.313, 0.6476, 0.6381], ["O", "2i", 0.3723, 0.5245, 0.8248], ["O", "2i", 0.3907, 0.2337, 0.9053], ["O", "2i", 0.4059, 0.312, 0.1877], ["O", "2i", 0.436, 0.9707, 0.1513], ["O", "2i", 0.479, 0.4301, 0.6293], ["O", "2i", 0.4886, 0.1955, 0.7029], ["O", "2i", 0.4976, 0.8236, 0.5375]], "relaxed_in": "r²SCAN+U (U = 2.4 eV on Ni)", "starting_structure": "a measured one from the Crystallography Open Database"}, "values": {"filled_shells": {"Ni 3d": {"electrons_per_atom": 8.1, "centre_eV": -1.85, "lower_mark_eV": -4.7, "upper_mark_eV": -0.4}, "P 3p": {"electrons_per_atom": 1.1, "centre_eV": -6.51, "lower_mark_eV": -10.6, "upper_mark_eV": -2.0}, "O 2p": {"electrons_per_atom": 4.9, "centre_eV": -3.68, "lower_mark_eV": -8.0, "upper_mark_eV": -1.1}}, "shares_within_0.3_eV_of_the_valence_band_top_percent": {"O 2p": 58, "Ni 3d": 38, "P 3p": 1, "the rest": 3}, "shares_within_0.3_eV_of_the_conduction_band_bottom_percent": {"Ni 3d": 87, "O 2p": 4, "P 3p": 2, "the rest": 7}, "shares_of_the_highest_filled_state_percent": {"O 2p": 72, "Ni 3d": 24, "P 3p": 1, "the rest": 3}, "shares_of_the_lowest_empty_state_percent": {"Ni 3d": 86, "O 2p": 4, "P 3p": 2, "the rest": 8}, "other_spins_edge_below_the_valence_band_top_eV": 0.17, "other_spins_edge_above_the_conduction_band_bottom_eV": 0.85, "top_and_bottom_have_opposite_spins": true}, "ground_state": {"method": "r²SCAN+U", "program": "our DFT code", "energy_above_hull_meV_per_atom": 6, "magnetic_order": "ferromagnetic", "kind_of_order_is_decided_in_this_method": false}, "notes_on_the_results": {"notes": ["What a shell has below the lowest energy that is counted, as in the 2s bands of N, O and F, is left out, so its count can be short. That limit may run through a band here, so the marks and centres of P 3p may depend on it.", "The remaining notes are on the crystal's structure and ground state.", "The crystal lies 6 meV per atom above another structure of this formula, a measured one (COD 2003539) in space group P2_1/c.", "The magnetic order is undecided, since the lowest states are too close to rank with confidence."]}, "run_times": {"this_property": ["Our DFT code, r²SCAN+U single point with density of states (64 atoms, 3×3×3 k-mesh, 294-point k-mesh for the density of states, spin-polarised): 15 min on 16 vCPUs (AMD EPYC)."]}}